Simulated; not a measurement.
{"formula": "Sc", "space_group": "P6_3/mmc", "property": "the elastic constants, and the bulk, shear and Young's moduli, in HSE06", "method": {"name": "small strains in HSE06, starting from the crystal as relaxed in HSE06", "program": "dft", "run_in": "HSE06", "in_general": "The crystal is relaxed in HSE06, with D3 dispersion if its ground state is in HSE06+D3 or has layers, chains or molecules, and strained slightly along each independent direction, in its magnetic order. Each cell's atoms are relaxed on a coarse k-mesh, and r²SCAN's change of stress on a fine one corrects for that, except in magnetic, correlated or nearly gapless insulators. The moduli are Hill's means at 0 K. The DFT code relaxes the crystal and each strained cell's atoms, and gives the stresses. Our own scripts combine them and fit the constants."}, "caution": "Some of these results are doubtful; see the notes after them.", "structure": {"cell": {"a": 3.294, "c": 5.34}, "sites": [["Sc", "2c", "1/3", "2/3", 0.25]], "relaxed_in": "HSE06", "starting_structure": "a measured one from the Crystallography Open Database"}, "values": {"bulk_modulus_in_HSE06_in_GPa": 60, "shear_modulus_in_HSE06_in_GPa": 41, "Young's_modulus_in_HSE06_in_GPa": 100}, "notes_on_the_results": {"notes": ["The DFT code strained the relaxed crystal in HSE06. Its largest moment is 0.46 μB. Its stresses are corrected for a coarse k-mesh by runs of r²SCAN. r²SCAN has next to no gap there, so that correction is rough. HSE06 is poor for d metals. In a magnetic alloy or element, HSE06 has several states of the d orbitals, and one of lower symmetry may lie below this one. In our tests in HSE06 one did in four of eight such metals, by 0.04 to 0.21 eV per atom.", "Elastic constants in GPa (atoms relaxed under strains of about 2%, x along a and y in the plane of a and b): C₁₁ = 115, C₁₂ = 46.4, C₁₃ = 18.0, C₃₃ = 141, C₄₄ = 40.1.", "A polycrystal, by Hill's mean: bulk modulus 59.6 GPa, shear modulus 41.2 GPa, Young's modulus 100 GPa, Poisson's ratio 0.22.", "With 1,764 k-points on the coarse mesh in place of 1,152, the bulk and shear moduli are 59.6 and 41.2 GPa, and single strains' stiffnesses move by up to 1%.", "Held at the hybrid's lattice and not its own, and with its atoms relaxed, r²SCAN gives a bulk modulus of 56.1 GPa and a shear modulus of 37.0 GPa."], "on_the_method": {"caveats": ["The DFT code strained the relaxed crystal in HSE06. Its largest moment is 0.46 μB. Its stresses are corrected for a coarse k-mesh by runs of r²SCAN.", "With 1,764 k-points on the coarse mesh in place of 1,152, the bulk and shear moduli are 59.6 and 41.2 GPa, and single strains' stiffnesses move by up to 1%.", "r²SCAN has next to no gap there, so that correction is rough. HSE06 is poor for d metals. In a magnetic alloy or element, HSE06 has several states of the d orbitals, and one of lower symmetry may lie below this one. In our tests in HSE06 one did in four of eight such metals, by 0.04 to 0.21 eV per atom."]}}, "run_times": {"this_calculation": ["r²SCAN relaxation in a fixed cell for the elastic constants, 5 runs (2 atoms, 9,375 k-points, spin-polarised): from 13 s (1 step) to 3.3 min (3 steps) on 16 vCPUs, summing to 5.3 min.", "HSE06 relaxation in a fixed cell for the elastic constants, 5 runs (2 atoms, 1,152 k-points, spin-polarised): from 2.5 min (1 step) to 5.4 min (2 steps) on 16 vCPUs, summing to 19 min.", "r²SCAN single point for the elastic constants, 12 runs (2 atoms, spin-polarised): from 10 s (1,152 k-points) to 41 s (1,764 k-points) on 4 vCPUs (Intel Xeon), summing to 5.1 min.", "r²SCAN single point for the elastic constants, 2 runs (2 atoms, 9,375 k-points, spin-polarised): 64 to 67 s each on 16 vCPUs (Intel Xeon).", "HSE06 single point for the elastic constants, 4 runs (2 atoms, 1,764 k-points, spin-polarised): 2.0 to 36 min each on 16 vCPUs, summing to 52 min.", "Together these used 21 vCPU-hours."]}}